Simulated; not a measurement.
{"material": "amorphous Si₅₁Al₃₄La₁₅ oxynitride with 39% N", "family": "silicate glasses and oxynitrides", "design": {"base": "Si", "second": "La", "second_percent": 15, "third": "Al", "third_percent": 34, "fourth": null, "fourth_percent": 0, "nitrogen": 39}, "nominal_atomic_percent": {"Al": 13.77, "La": 6.08, "N": 23.2, "O": 36.29, "Si": 20.66}, "method": "One cell of this glass, which learned potentials quenched from the melt and DFT then relaxed. One cell's values scatter about the glass's. Springs kept the hot anions from pairing. So fast a quench leaves more disorder than a real glass has, and the composition may really crystallise or unmix. VASP then calculated the cells in r²SCAN+rVV10 at one k-point, without spin. A cell counts as relaxed if no force is over 0.15 eV/Å. A learned potential proposes how the ions follow a strain or a field, and directions in which it slides are pinned. That can leave one cell's modulus a fifth too high. The moduli are Voigt's averages, an upper bound. Neighbours are counted within 1.32 times the cation's usual distance to its three nearest anions, and their means are over the cations. The mean bond length averages each kind of bond's median. The formation energy is from the elements' crystals and molecules, whose runs had their own cutoff and k-meshes, with no correction. The electrons' responses are plain r²SCAN's. The spectrum is of independent electrons on a finer mesh, with the empty bands raised by HSE06's shift. Tauc's line is fitted where α is 30,000 to 200,000 per cm, and no gap is given where it ends well below the cells' lowest transitions. The index is at 633 nm, from ε∞ in a finite field, with that spectrum's dispersion.", "check_against_measurements": {"summary": "Against measurements on dense films and bulk glasses of oxides and oxynitrides, this method's mean error, and its root-mean-square error in a change, were: density 1% low and 5% (45 cases); Young's modulus 18% low and 21% (29 cases); index 1% high and 3% (34 cases); dielectric constant κ 3% low and 37% (76 cases); Tauc gap 13% low and 23% (31 cases, and 1 with no value). Over amorphous materials of all sorts, they were 1% high and 2% for 50 bond lengths, and 1% high and 13% for 53 coordination numbers. No formation energy or thermal conductivity was compared.", "properties": {"density": {"bar": "met", "least_change_taken_as_resolved": "12%"}, "Young's modulus": {"bar": "missed, with an error in a change of 21% (23% among films), against a bar of 11% and 64% for predicting no change", "least_change_taken_as_resolved": "26%"}, "refractive index": {"bar": "missed, with an error in a change of 4.1% among films, against a bar of 3.5% and 19% for predicting no change", "least_change_taken_as_resolved": "7%"}, "dielectric constant κ": {"bar": "missed, with an error in a change of 37% (45% among films), against a bar of 15% and 90% for predicting no change", "least_change_taken_as_resolved": "45%"}, "Tauc gap": {"bar": "missed, with an error in a change of 23%, against a bar of 9% and 39% for predicting no change", "least_change_taken_as_resolved": "26%"}, "mean bond length": {"bar": "missed, with an error in a change of 2.7% among films, against a bar of 2% and 22% for predicting no change", "least_change_taken_as_resolved": "4%"}, "mean coordination number": {"bar": "missed, with an error in a change of 13% (15% among films), against a bar of 10% and 69% for predicting no change", "least_change_taken_as_resolved": "17%"}}}, "atoms_in_the_cell": {"Al": 13, "La": 6, "N": 23, "O": 36, "Si": 21}, "density_g_per_cm3": 3.568, "youngs_modulus_gpa": 129.715, "mean_coordination": 4.625, "mean_bond_length_angstrom": 1.954, "formation_energy_ev_per_atom": -2.377, "static_dielectric_constant": 11.225, "refractive_index": 1.856, "tauc_gap_ev": 4.912, "bulk_modulus_gpa": 99.955, "shear_modulus_gpa": 50.523, "electronic_dielectric_constant": 3.37, "hse06_gap_between_levels_at_gamma_ev": 4.356, "failures": [], "structure_from_the_learned_potential": {"cubic_cell_side_angstrom": 10.757, "positions_angstrom": {"Al": [[7.779, 3.142, 3.08], [4.194, 7.592, 10.459], [8.153, 5.604, 0.771], [5.309, 5.737, 9.374], [0.012, 10.201, 2.141], [3.707, 1.903, 5.174], [4.517, 3.987, 7.214], [0.44, 8.854, 10.204], [9.96, 1.506, 7.469], [4.088, 6.746, 3.846], [0.09, 9.841, 5.237], [9.556, 8.137, 7.568], [0.403, 6.841, 5.254]], "La": [[3.034, 3.177, 1.841], [7.997, 5.218, 5.571], [7.156, 9.06, 9.777], [2.161, 6.299, 8.371], [6.061, 8.009, 6.392], [10.752, 2.183, 4.33]], "N": [[4.102, 0.283, 9.194], [0.387, 4.902, 9.151], [8.62, 4.331, 8.019], [1.926, 9.888, 4.772], [7.583, 2.985, 1.216], [6.237, 10.126, 7.72], [3.397, 9.445, 7.339], [2.949, 7.398, 2.437], [6.827, 5.005, 10.131], [0.392, 6.409, 3.385], [9.223, 4.069, 3.804], [10.735, 3.121, 6.882], [0.572, 8.697, 1.357], [10.282, 1.461, 9.34], [7.965, 1.219, 3.101], [1.425, 10.35, 9.65], [7.498, 10.098, 5.326], [7.958, 7.006, 7.71], [4.923, 2.693, 0.26], [3.494, 1.579, 3.467], [8.156, 1.586, 7.112], [9.802, 4.895, 1.242], [9.069, 6.445, 10.146]], "O": [[7.542, 7.251, 4.475], [1.115, 6.339, 0.557], [9.548, 9.589, 10.266], [0.95, 3.753, 2.867], [6.989, 2.487, 9.296], [3.885, 5.886, 10.392], [2.033, 2.263, 5.563], [5.395, 7.825, 3.037], [7.59, 9.281, 2.708], [10.52, 0.491, 6.155], [3.671, 10.006, 2.581], [1.902, 7.405, 6.058], [6.457, 3.854, 3.921], [5.558, 7.524, 9.303], [5.301, 5.921, 5.047], [7.814, 0.548, 0.02], [2.55, 4.228, 7.203], [4.668, 5.64, 7.765], [10.234, 8.292, 5.851], [4.292, 2.824, 8.455], [1.249, 0.571, 2.642], [9.844, 10.166, 3.718], [8.746, 9.748, 7.771], [1.82, 1.667, 8.006], [2.392, 2.048, 10.4], [10.461, 5.716, 6.501], [7.405, 6.739, 1.831], [9.81, 0.803, 1.217], [4.048, 8.149, 5.058], [2.829, 8.324, 9.717], [4.929, 8.73, 0.756], [4.358, 3.521, 5.459], [6.374, 3.762, 6.963], [0.22, 7.944, 8.655], [4.026, 4.963, 3.228], [4.542, 0.972, 6.336]], "Si": [[4.018, 1.961, 9.766], [1.657, 2.911, 6.984], [4.664, 10.724, 7.562], [5.063, 4.475, 4.37], [6.482, 3.258, 10.64], [7.652, 10.695, 6.886], [9.456, 0.426, 10.35], [1.245, 1.241, 9.461], [7.481, 2.959, 7.839], [7.085, 7.747, 3.021], [8.128, 5.767, 8.903], [8.13, 1.389, 1.423], [2.623, 0.127, 3.442], [10.537, 5.596, 10.606], [10.456, 4.844, 2.811], [2.776, 8.809, 5.817], [8.103, 10.405, 3.836], [2.873, 9.816, 9.0], [10.305, 4.521, 7.729], [4.145, 8.576, 2.155], [1.248, 7.26, 2.01]]}}, "structure_relaxed_by_dft": {"cubic_cell_side_angstrom": 10.754, "positions_angstrom": {"Al": [[7.785, 3.144, 3.08], [4.2, 7.588, 10.445], [8.133, 5.627, 0.76], [5.298, 5.719, 9.35], [0.02, 10.201, 2.14], [3.72, 1.893, 5.184], [4.501, 4.002, 7.196], [0.449, 8.848, 10.201], [9.954, 1.488, 7.465], [4.09, 6.734, 3.841], [0.088, 9.831, 5.235], [9.555, 8.149, 7.556], [0.412, 6.834, 5.258]], "La": [[3.018, 3.158, 1.842], [7.988, 5.227, 5.57], [7.186, 9.021, 9.804], [2.141, 6.291, 8.395], [6.024, 7.983, 6.441], [10.743, 2.168, 4.321]], "N": [[4.091, 0.309, 9.184], [0.362, 4.895, 9.153], [8.605, 4.34, 7.996], [1.926, 9.87, 4.76], [7.575, 2.974, 1.218], [6.251, 10.103, 7.745], [3.408, 9.449, 7.336], [2.962, 7.382, 2.421], [6.823, 5.008, 10.124], [0.405, 6.4, 3.387], [9.224, 4.067, 3.816], [10.72, 3.11, 6.874], [0.575, 8.693, 1.353], [10.274, 1.471, 9.344], [7.977, 1.219, 3.11], [1.422, 10.354, 9.643], [7.504, 10.084, 5.336], [7.961, 7.018, 7.699], [4.924, 2.703, 0.261], [3.505, 1.569, 3.478], [8.15, 1.588, 7.099], [9.778, 4.915, 1.248], [9.052, 6.46, 10.132]], "O": [[7.539, 7.247, 4.48], [1.109, 6.337, 0.546], [9.552, 9.583, 10.283], [0.938, 3.745, 2.856], [6.998, 2.497, 9.292], [3.865, 5.884, 10.349], [2.039, 2.242, 5.563], [5.391, 7.836, 3.05], [7.598, 9.281, 2.71], [10.531, 0.48, 6.161], [3.664, 10.0, 2.563], [1.892, 7.412, 6.091], [6.466, 3.839, 3.927], [5.571, 7.509, 9.296], [5.314, 5.912, 5.038], [7.806, 0.542, 0.028], [2.533, 4.234, 7.185], [4.672, 5.664, 7.728], [10.227, 8.285, 5.843], [4.285, 2.868, 8.468], [1.255, 0.579, 2.638], [9.851, 10.175, 3.719], [8.768, 9.767, 7.784], [1.818, 1.678, 8.01], [2.387, 2.058, 10.403], [10.478, 5.707, 6.498], [7.381, 6.746, 1.83], [9.813, 0.801, 1.219], [4.037, 8.118, 5.065], [2.832, 8.332, 9.716], [4.945, 8.72, 0.747], [4.344, 3.525, 5.453], [6.358, 3.764, 6.958], [0.215, 7.947, 8.652], [4.043, 4.948, 3.209], [4.576, 0.979, 6.346]], "Si": [[4.022, 1.976, 9.766], [1.645, 2.906, 6.972], [4.683, 10.725, 7.576], [5.07, 4.462, 4.365], [6.486, 3.264, 10.637], [7.648, 10.686, 6.894], [9.453, 0.424, 10.346], [1.238, 1.249, 9.46], [7.478, 2.96, 7.825], [7.076, 7.753, 3.028], [8.122, 5.774, 8.89], [8.13, 1.388, 1.433], [2.629, 0.126, 3.442], [10.517, 5.598, 10.606], [10.442, 4.849, 2.813], [2.775, 8.803, 5.825], [8.108, 10.402, 3.846], [2.871, 9.826, 8.997], [10.298, 4.515, 7.718], [4.149, 8.57, 2.145], [1.253, 7.258, 2.006]]}}, "run_times": ["melt and quench on the learned potential PET-MAD-S 1.6 (with VASP's single points, to correct its pressure), 6 runs (96 to 101 atoms): 5,783 to 7,883 s each on 4 vCPUs (AMD EPYC).", "r²SCAN+rVV10 relaxation in VASP, 6 runs (96 to 101 atoms): 397 to 1,462 s each on 16 vCPUs (AMD EPYC).", "r²SCAN response to a field in VASP, 4 runs (96 to 101 atoms): 1,432 to 2,397 s each on 16 vCPUs (AMD EPYC).", "r²SCAN+rVV10 force constants in VASP, 4 runs (96 to 101 atoms): 665 to 2,652 s each on 16 vCPUs (AMD EPYC, Intel Xeon).", "r²SCAN+rVV10 elastic constants in VASP, 6 runs (96 to 101 atoms): 806 to 1,992 s each on 16 vCPUs (AMD EPYC, Intel Xeon).", "HSE06 levels in VASP, 4 runs (96 to 101 atoms): 169 to 284 s each on 16 vCPUs (AMD EPYC).", "r²SCAN optical spectrum in VASP, 4 runs (96 to 101 atoms): 572 to 1,097 s each on 16 vCPUs (AMD EPYC)."]}